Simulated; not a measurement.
{"formula": "SrMnNiP2", "space_group": "I-4m2", "property": "magnetic ordering temperature, exchange couplings and magnons", "method": {"name": "r²SCAN linear response, with a classical Monte Carlo", "program": "The DFT code and UppASD 6.0.2"}, "notes": ["The spins are turned slightly, with all the electrons free to relax, and the energy is mapped on E = −Σ J e·e over pairs of unit vectors, so a positive J favours parallel spins.", "The Curie–Weiss temperature is much rougher than an ordering temperature, and can have the wrong sign where couplings compete.", "A coupling's neighbours are the number of such pairs that an atom of its first site has, on average.", "The remaining notes are on the crystal's structure and ground state.", "r²SCAN can give a metal moments that are too large, or that the real one lacks, and can choose the wrong order."], "values": {"curie_temperature_K": 362, "mean_field_temperature_K": 536, "curie_weiss_temperature_K": 536, "model_keeps_the_order": true, "magnon_bandwidth_meV": 181, "spin_wave_stiffness_meV_Å2": 274, "exchange_stiffness_pJ_per_m": 3.7, "mean_spins_with_what_they_induce_μB": {"Mn": 3.0}, "chief_couplings": [{"pair": "Mn–Mn", "distance_Å": 3.89, "neighbours": 4, "J_meV": 32.5}, {"pair": "Mn–Mn", "distance_Å": 5.51, "neighbours": 4, "J_meV": -4.9}, {"pair": "Mn–Mn", "distance_Å": 6.52, "neighbours": 8, "J_meV": 3.4}, {"pair": "Mn–Mn", "distance_Å": 7.79, "neighbours": 4, "J_meV": 2.0}, {"pair": "Mn–Mn", "distance_Å": 8.71, "neighbours": 8, "J_meV": -1.0}]}, "structure": {"cell": {"a": 3.894, "c": 11.815}, "sites": [["Sr", "2a", 0, 0, 0], ["Mn", "2c", 0, 0.5, 0.25], ["Ni", "2d", 0, 0.5, 0.75], ["P", "4e", 0, 0, 0.3542]], "relaxed_in": "r²SCAN", "starting_structure": "a calculated one from the Open Quantum Materials Database"}, "ground_state": {"method": "r²SCAN", "program": "dft", "energy_above_hull_meV_per_atom": 38, "magnetic_order": "ferromagnetic"}, "notes_on_the_results": {"notes": ["In this calculation it is a metal. The moment on Ni (0.24 μB) counts as induced, and not as a spin. Induced moments are by Hirshfeld's partitioning.", "All of one atom's couplings add up to: Mn +139 meV. The model fades them out between 12 and 24 Å, and each sum is of the faded ones, though the chief couplings are given whole.", "In the model this order is stable against every small turn, so no spiral, canting or other order lies lower.", "The magnons are from linear spin-wave theory without anisotropy. Their stiffness is the geometric mean of three principal values that run from 250 to 320 meV Å². The higher magnons would be broadened by the electrons' spin flips.", "The response is on a k-mesh of 1,125 points, with a smearing of 0.1 eV.", "A metal's distant couplings converge slowly. In our test on 142 metals of up to 16 atoms, by the force theorem, a k-mesh 1.5 times as fine, with the couplings faded out by 36 Å, changed the mean-field temperature by a median 1%. It changed those stiffnesses and magnon speeds that we would give as values by a median 3%, and one in ten by over 14%, and it reversed the order's stability against small turns in 9 of the metals."]}, "run_times": {"this_property": ["r²SCAN single point (5 atoms, 147 k-points, spin-polarised, light settings): 7 s on 4 vCPUs (AMD EPYC).", "r²SCAN single point with exchange couplings (5 atoms, 1,125 k-points, spin-polarised): 6.1 min on 4 vCPUs (Intel Xeon).", "UppASD, classical Heisenberg Monte Carlo temperature scan with the model's ground state and spin waves (1 spin and 318 couplings per cell, supercells of some thousands of spins): 8.3 min on 2 vCPUs (AMD EPYC).", "Together these used 42 vCPU-minutes."]}}